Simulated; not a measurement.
{"formula": "ZrCo", "space_group": "Cmcm", "property": "magnetocrystalline anisotropy and orbital moments", "method": {"name": "r²SCAN with spin–orbit coupling, in the projected form, by second variation, summed by tetrahedra", "program": "dft", "known_error": "On 20 ferromagnetic metals in our tests, given their measured structures and orders, it had the measured easy direction for 16 and the anisotropy constant within a factor of two for 10, but another order can reverse its sign. r²SCAN has no unique form for spins that can tilt. On 60 random magnets with small cells, in the DFT code but with smearing, older PAW data and coarser k-meshes, the spin–orbit part in its multicollinear form, which we trust less, differed from the projected form's by a median of 21%, and had the other sign for 6. In the projected form, second variation came within 10% of self-consistent runs for 56 of the 58 of those that had both."}, "notes": ["The anisotropy is for 0 K, and includes the dipolar energy. We haven't tested the orbital moments against measurements.", "The remaining notes are on the crystal's structure and ground state.", "r²SCAN puts the magnetic metals Cr, Fe and Co too low in energy beside many of their compounds, so one that has been made can seem unstable, most of all where that element is among its competing phases.", "r²SCAN can give a metal moments that are too large, or that the real one lacks, and can choose the wrong order."], "caution": "Some of these results are doubtful; see the notes after them.", "values": {"anisotropy_constant_MJ_per_m3": 0.042, "anisotropy_energy_meV_per_magnetic_atom": 0.0086, "easy_axis": "b", "hard_axis": "c", "direction_is_clear_of_the_k_point_error": true, "orbital_moments_μB": {"spins along b": {"Zr": -0.013, "Co": 0.049}, "spins along a": {"Zr": 0.001, "Co": 0.042}}}, "structure": {"cell": {"a": 3.256, "b": 9.515, "c": 4.234}, "sites": [["Zr", "4c", 0, 0.1399, 0.25], ["Co", "4c", 0, 0.4159, 0.25]], "relaxed_in": "r²SCAN", "starting_structure": "a guess, made by putting other elements into a known structure and scaling its cell"}, "ground_state": {"method": "r²SCAN", "program": "dft", "energy_above_hull_meV_per_atom": 106, "magnetic_order": "antiferromagnetic"}, "notes_on_the_results": {"notes": ["In the calculated order, spins are parallel out to 3.26 Å, and opposed in all of the Co–Co pairs at 4.14 Å and in none at 4.20 Å. The real crystal's pattern can be another.", "Spin–orbit coupling is added to the collinear state by second variation. In r²SCAN the spin moments within atomic spheres are Zr ±0.13, Co ±1.01 μB.", "The easiest direction is b. Spins along a cost 0.0086 meV per magnetic atom more, and along c, the hardest, 0.1600. The barrier between the first two is K = 0.042 MJ/m³, to within about 0.011 from the k-points and how they are summed.", "In meV per magnetic atom, the energy along a less that along b is made of +0.0122 from spin–orbit coupling in second variation with smearing, +0.0001 from removing the smearing and −0.0037 from the dipolar fields between the atoms (without a sample's shape). Half the change in each element's spin–orbit energy is Zr −0.0272, Co +0.0386. That splits what two elements cause together equally between them, and would add up to the first part if second order were exact.", "Orbital moments are means over a site's atoms, projected on orthogonalised (Löwdin) atomic orbitals, in second variation, and positive where parallel to the atom's spin.", "The elements' parts nearly cancel, so second variation may be far off a self-consistent result.", "The dipolar part is summed over the spin density of the run without spin–orbit coupling. It leaves out each atom's field on itself, taking an atom to be all the points that lie nearest to it.", "In its projected form, r²SCAN sees the spin density only along the direction that is being tested, so a tilt of the spins away from that direction has no exchange field.", "The finest k-mesh has 2,304 points. The directions' energies are summed on it by tetrahedra, which have no smearing but converge more slowly with the k-mesh. The density, the spin and orbital moments and the elements' shares have a Gaussian smearing of 0.1 eV. The PAW data and the cutoff, of 561 eV, are the defaults of the DFT code.", "The remaining notes are on the crystal's structure and ground state.", "The crystal's relaxation began in space group P2_1/m with 4 atoms in the primitive cell, and ended within 0.03 Å of the higher symmetry of space group Cmcm.", "The crystal lies 106 meV per atom above another structure of this formula, a measured one (COD 1524036) in space group Pm-3m."]}, "run_times": {"this_property": ["r²SCAN single point (8 atoms, 288 k-points, spin-polarised): 39 s on 4 vCPUs (Intel Xeon).", "NumPy and SciPy, dipolar sum over the spin density: 5 s on 4 vCPUs (Intel Xeon).", "r²SCAN single point with force-theorem magnetic anisotropy, continued from the converged state (8 atoms, 288 k-points, 2,304-point k-mesh for the non-self-consistent bands, spin-polarised): 7.8 min on 4 vCPUs (Intel Xeon).", "Together these used 34 vCPU-minutes."]}}